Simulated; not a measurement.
{"formula": "Ni3OF5", "space_group": "P1", "property": "Bader charges", "method": {"name": "r²SCAN+U (U = 2.4 eV on Ni), with Bader's analysis of the density", "program": "our DFT code", "known_error": "In our tests on over 100 crystals, our DFT code's and VASP's mean charges of an element differed by 0.01 e in the median, and by about 0.3 e at most, in perchlorates, where our DFT code's match a calculation with all the electrons."}, "notes": ["A Bader charge is not an oxidation state: in a salt it's usually smaller, and in an alloy it also counts how the atoms share the space.", "Our own script averages the atoms' charges, and gives any maximum of the density on a bond between two like atoms of a non-metal or metalloid to those atoms.", "The remaining notes are on the crystal's structure and ground state.", "In our tests on five chlorides and bromides, the gap in r²SCAN with a U was up to 1.5 eV too narrow. We have tested no fluoride, whose gap may be several eV too narrow.", "r²SCAN+U can choose the wrong magnetic order, or give one to a crystal that really has none."], "values": {"mean_charges_e": {"Ni": 1.52, "O": -0.78, "F": -0.75}, "mean_basin_volumes_Å3": {"Ni": 8.6, "O": 12.4, "F": 12.2}}, "structure": {"cell": {"a": 5.561, "b": 5.573, "c": 7.249, "alpha": 72.24, "beta": 72.31, "gamma": 72.37}, "sites": [["Ni", "1a", 0, 0, 0], ["Ni", "1a", 0.0048, 0.0119, 0.4965], ["Ni", "1a", 0.3264, 0.3349, 0.1734], ["Ni", "1a", 0.3452, 0.3446, 0.6704], ["Ni", "1a", 0.6666, 0.6651, 0.8293], ["Ni", "1a", 0.682, 0.6534, 0.3425], ["O", "1a", 0.5744, 0.5659, 0.632], ["O", "1a", 0.9771, 0.3611, 0.3356], ["F", "1a", 0.0366, 0.645, 0.6671], ["F", "1a", 0.1086, 0.1101, 0.7012], ["F", "1a", 0.2333, 0.2324, 0.9676], ["F", "1a", 0.3038, 0.6976, 0.0006], ["F", "1a", 0.3767, 0.962, 0.3349], ["F", "1a", 0.4391, 0.4324, 0.3701], ["F", "1a", 0.6423, 0.0336, 0.67], ["F", "1a", 0.6952, 0.3025, 0.0046], ["F", "1a", 0.768, 0.7634, 0.037], ["F", "1a", 0.906, 0.8984, 0.2985]], "relaxed_in": "r²SCAN+U (U = 2.4 eV on Ni)", "starting_structure": "a calculated one from the Alexandria database"}, "ground_state": {"method": "r²SCAN+U", "program": "our DFT code", "energy_above_hull_meV_per_atom": 68, "magnetic_order": "antiferromagnetic"}, "run_times": {"this_property": ["Our DFT code, r²SCAN+U single point with Bader charges (36 atoms, 112 k-points, spin-polarised): 4.3 min on 16 vCPUs (AMD EPYC)."]}}